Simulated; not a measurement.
{"formula": "CuCdAlS3", "space_group": "Cm", "property": "Seebeck coefficient against doping and temperature", "of": {"carriers": "holes"}, "method": {"name": "Boltzmann equation at a constant relaxation time, on HSE06's bands with spin–orbit coupling, as our own script fitted them to its levels and r²SCAN's", "program": "The DFT code and BoltzTraP2 26.3.1"}, "notes": ["BoltzTraP2 interpolated the bands from 413 k-points that symmetry leaves distinct, and misses further points near the edges by about 1 meV.", "Each mass is that of one parabolic band with as many holes and the same conductivity or Seebeck coefficient.", "While one sign of carrier conducts, the coefficient depends on how the relaxation time changes with energy, and not on its length. The second set of values has scattering in proportion to the density of states, which in doped crystals missed measurements by more, nearly always falling short, and sometimes had the wrong sign.", "The highest power factor is sought among the dopings of 10¹⁷ to 10²¹ per cm³ that give the coefficient the carriers' own sign, and leave the Fermi level within 0.5 eV of the gap.", "Doping only moves the Fermi level in the static crystal's bands, which is crude at 10²¹ per cm³. Phonon drag and polarons are left out, and whether the crystal can be so doped or so heated isn't calculated.", "The remaining notes are on the crystal's structure and ground state.", "r²SCAN puts Cu's and Ag's filled d levels too high, so such a compound's gap is typically 0.6 to 1.1 eV too narrow, and can close."], "caution": "Some of these results are doubtful; see the notes after them.", "values": {"net_doping_per_cm3": [1e+18, 1e+19, 1e+20, 1e+21], "seebeck_coefficient_microvolt_per_K": {"300 K": [598, 399, 202, 41], "600 K": [659, 460, 262, 80], "900 K": [696, 497, 299, 110]}, "seebeck_coefficient_with_scattering_by_density_of_states_microvolt_per_K": {"300 K": [583, 385, 189, 21], "600 K": [639, 440, 242, 53], "900 K": [671, 472, 274, 81]}, "seebeck_coefficient_by_axis_microvolt_per_K": {"best conducting": {"300 K": [598, 400, 202, 43], "600 K": [660, 462, 264, 83], "900 K": [698, 500, 302, 113]}, "second": {"300 K": [594, 395, 197, 29], "600 K": [647, 448, 250, 53], "900 K": [675, 477, 278, 79]}, "third": {"300 K": [609, 411, 216, 60], "600 K": [684, 486, 288, 104], "900 K": [740, 542, 346, 171]}}, "conductivity_over_relaxation_time_1e18_per_ohm_m_s": {"300 K": [0.033, 0.33, 3.3, 27], "600 K": [0.03, 0.3, 3.0, 25], "900 K": [0.027, 0.27, 2.7, 23]}, "conductivity_over_relaxation_time_by_axis_1e18_per_ohm_m_s": {"best conducting": {"300 K": [0.083, 0.83, 8.3, 70], "600 K": [0.077, 0.77, 7.6, 65], "900 K": [0.07, 0.7, 6.9, 60]}, "second": {"300 K": [0.015, 0.15, 1.4, 10], "600 K": [0.013, 0.13, 1.2, 9.0], "900 K": [0.011, 0.11, 1.0, 7.6]}, "third": {"300 K": [0.00093, 0.0093, 0.094, 1.1], "600 K": [0.001, 0.01, 0.1, 1.1], "900 K": [0.001, 0.01, 0.11, 1.1]}}, "fermi_level_below_the_valence_band_top_eV": {"300 K": [-0.12, -0.06, 0.0, 0.16], "600 K": [-0.29, -0.17, -0.04, 0.15], "900 K": [-0.48, -0.3, -0.11, 0.13]}, "conductivity_mass_in_electron_masses": {"300 K": [0.85, 0.85, 0.86, 1.0], "600 K": [0.93, 0.93, 0.94, 1.1], "900 K": [1.0, 1.0, 1.0, 1.2]}, "seebeck_mass_in_electron_masses": {"300 K": [2.2, 2.2, 2.1, 1.4], "600 K": [1.8, 1.8, 1.7, 1.4], "900 K": [1.6, 1.6, 1.6, 1.4]}, "highest_power_factor_over_relaxation_time_1e10_W_per_m_K2_s": {"300 K": 14, "600 K": 25, "900 K": 34}, "doping_at_that_power_factor_per_cm3": {"300 K": 1e+20, "600 K": 3e+20, "900 K": 4e+20}, "seebeck_coefficient_at_that_power_factor_microvolt_per_K": {"300 K": 169, "600 K": 172, "900 K": 176}, "gap_of_these_bands_eV": 1.93}, "structure": {"cell": {"a": 12.811, "b": 3.834, "c": 5.531, "beta": 115.36}, "sites": [["Cu", "2a", 0, 0, 0], ["Cd", "2a", 0.331, 0, 0.3161], ["Al", "2a", 0.6573, 0, 0.632], ["S", "2a", 0.1497, 0, 0.8632], ["S", "2a", 0.5083, 0, 0.2315], ["S", "2a", 0.8283, 0, 0.6111]], "relaxed_in": "r²SCAN", "starting_structure": "a calculated one, made by putting other elements into a structure from the Materials Project or the Crystallography Open Database and relaxing it with the learned potential PET-OMat"}, "ground_state": {"method": "r²SCAN", "program": "dft", "energy_above_hull_meV_per_atom": 28, "magnetic_order": "none"}, "notes_on_the_results": {"notes": ["The bands are r²SCAN's, corrected by a fit to HSE06's own levels at 66 k-points. Near the edges the fit misses a point that is left out of it by about 1 meV, on average.", "The bands have a gap of 1.93 eV, against a gap of 1.08 eV in r²SCAN with spin–orbit coupling.", "Within 0.3 eV of their top, the valence bands have maxima at the zone-boundary point k = (1, 0, 0) (one valley). Here k is in the reciprocal axes of the conventional cell. Valleys with a barrier of under 15 meV between them count as one.", "The values without an axis are for grains of all orientations side by side. In so low a symmetry the axes are the conductivity's principal ones, which are found anew at each doping and temperature. It can conduct under 5% as well along the third as it does at best, so the coefficient there is of little use."], "on_the_method": {"known_error": "In our only tests with gaps over 1 eV in r²SCAN, on three oxides and TiCoSb, whose gaps reach 2.2 eV, it fell short of all 14 measured coefficients, typically by a third."}}, "run_times": {"this_property": ["r²SCAN+SOC single point with band energies, 3 runs (6 atoms, 64 k-points): from 16 s (bands at 94 k-points) to 19 s (bands at 196 k-points) on 16 vCPUs (AMD EPYC), summing to 51 s.", "r²SCAN+SOC single point with band energies, 2 runs (6 atoms, 64 k-points): 15 s (bands at 8 k-points) and 23 s (bands at 18 k-points) on 4 vCPUs (AMD EPYC).", "Gaussian-process model of a hybrid's correction to the bands, 3 runs: 2 to 3 s each on 4 vCPUs (Intel Xeon), summing to 7 s.", "HSE06+SOC single point with band energies, 2 runs (6 atoms, 48 k-points, light settings): 89 s (bands at 20 k-points) and 1.8 min (bands at 28 k-points) on 16 vCPUs (AMD EPYC).", "BoltzTraP2, band interpolation and Boltzmann transport (6 atoms, 8 bands, 413 irreducible k-points): 7 s on 4 vCPUs (Intel Xeon).", "BoltzTraP2, band interpolation and search for valleys (6 atoms, 8 bands, 413 irreducible k-points): 4 s on 4 vCPUs (Intel Xeon).", "Together these used 69 vCPU-minutes."]}}